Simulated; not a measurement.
{"step": "MoO(OH)Cl* → Mo(OH)Cl* + O*", "face": "β-Mo₂N(001)", "about": "Part of a network of reactions for the thermal atomic layer deposition of Mo2N on itself. The slab was cut from the crystal at rev-vdW-DF2's lattice (a = 4.244, c = 7.987 Å), and is 10.3 Å thick, with its lowest 67% of atoms held and Mo and N outermost. In rev-vdW-DF2 it had the lowest surface energy of 12 endings with the film's own formula, of 8 low-index faces that aren't polar, each in its smallest cell. In rev-vdW-DF2's tests of this slab with Cl, CO and an adatom, a finer k-mesh than the energies' moved an energy of adsorption by up to 0.03 eV (1.3%), a wider cell (where the site was the same) by 0.01 eV (0.4%), and more held layers by 0.01 eV (0.6%), where the percentages are of those energies' mean size. In rev-vdW-DF2 3.5% of the bulk crystal's phonon modes are imaginary, down to 125i cm⁻¹, so it may distort, though this slab didn't. By that functional's static energies this ending would take up more N wherever the film is stable, so a lone fragment here binds to a face that would probably be partly covered. Vibrations are taken on a rigid slab, so by the reduced mass the stretch of a bond to one of its N, other than H's, can be a quarter or more too low. The film is taken to be this form of the crystal, though it may grow in another, or be amorphous.", "method": "Plane-wave PAW DFT in our DFT code. rev-vdW-DF2 made the structures and vibrations, from starts that learned potentials proposed, and r²SCAN+rVV10, optB88-vdW and RPBE are single points on those structures. optB88-vdW is close kin to rev-vdW-DF2, so their agreement shows little, and RPBE has no dispersion, so it binds large fragments too weakly. A star marks what is adsorbed. Each fragment is alone in its cell on a clean face, where a film that grows is crowded and rough. Energies are electronic, with no zero-point energy unless they say so. The slab is Mo72N36, with its lowest 72 atoms held, in a cell of 1.08 nm² by 25 Å, with a dipole correction. Its k-mesh is 2×2 shifted for structures and 3×3 shifted for energies, which are extrapolated from a Gaussian smearing of 0.2 eV. Each energy had a search for lower electronic states. rev-vdW-DF2's also tested for a magnet, and the other methods have spin only where it found one. Wavenumbers are with the slab held still, so by the reduced mass the stretch of a bond to one of its atoms is too low, by up to about half where that atom is much the lighter. Reactants and products are each at their lowest found, and apart, from runs that aren't among those timed here. Atoms count as bonded within 1.22 times the sum of their covalent radii plus 0.1 Å, and hollows of different stacking aren't told apart.", "search": "The learned potential PET-MAD began 18 scans and 40 guesses with the bonds half made, and refined the lowest, which it also tried at 24 other places. Another learned potential climbed from 32 copies of the lowest tops. DFT tried 1 of the lowest paths, and a lower one may exist. Moves between sites and conformers are taken to be faster than the step. One calculator jumped between all these structures, which is the likely cause of any warning on its trajectory's energy.", "known_errors": ["Against 15 barriers of small molecules on Ru, Rh, Ir and NiAl, derived from measurements (three are those of functionals that match molecular beams, one of them RPBE), the mean absolute error was 0.41 eV (46% of the mean size) in rev-vdW-DF2, 0.50 (55%) in r²SCAN+rVV10, 0.35 (39%) in optB88-vdW and 0.16 (18%) in RPBE. On average rev-vdW-DF2 put the 7 from the gas 0.56 eV (77%) too low, the 5 splittings on the surface 0.29 eV (31%) too low and the 3 recombinations 0.28 eV (22%) too high. In rev-vdW-DF2, 29 differences between them of over 0.2 eV (0.87 on average) were 58% off, and 86% had the right sign. So rev-vdW-DF2 missed our pass mark (0.2 eV and 25%, with differences under 50% off and 85% right in sign). RPBE met it. Trends between faces are barely tested. No measured case had a halogen, a precursor or a large ligand, or was on Mo or a silicide.", "In all 26 whole reactions that were checked against tabulated enthalpies (of metal halides, carbonyls and RuO₄), all four methods put the way from the gaseous precursor to the film too far uphill, by a mean 1.6 to 1.9 eV a molecule (47% to 57% of the mean size). Their spread doesn't show this error, and how it's shared among the steps is unknown.", "A random 162 steps were searched again on PET-MAD alone, about three times as hard and from another seed. In rev-vdW-DF2 its top was over 0.1 eV lower (about 14% of a typical barrier) in 24, and that much higher in 11. Only 10 of the lower ones were converged saddles that lead to the products, and those were at most 0.5 eV lower.", "As a test of the program alone, VASP made r²SCAN+rVV10 single points on the same structures for 1099 steps of smaller fragments without spin. Its barriers differed from our DFT code's by a mean 0.004 eV (0.6% of their mean size), and by at most 0.03."], "outcome": "The top is a saddle that was converged on DFT's forces, with a negative curvature along its mode. DFT relaxations from its two sides gave the structures before and after it. Those could stop at 0.05 eV/Å, so either may be a shelf and no true minimum.", "top_above_the_reactants_eV": {"rev-vdW-DF2": 1.22, "r²SCAN+rVV10": 1.33, "optB88-vdW": 1.15, "RPBE": 1.14, "range": "0.19 eV, 16% of their mean size (0.18 eV without RPBE)"}, "reaction_energy_eV": {"rev-vdW-DF2": 0.67, "r²SCAN+rVV10": 0.81, "optB88-vdW": 0.61, "RPBE": 0.74, "range": "0.20 eV, 28% of their mean size (0.20 eV without RPBE)", "signs": "agree"}, "rates": {"about": "By transition-state theory, at kT/h over the highest in free energy of the top and the two sides, with no tunnelling, diffusion or count of equivalent paths. Where two fragments meet, a constant is per site, and is to be multiplied by both coverages. The adsorbate's atoms vibrate harmonically on a rigid slab, with imaginary modes and those under 50 cm⁻¹ raised to that, which understates the entropy of what is loosely bound.", "°C": [200, 300, 400], "forward": {"rev-vdW-DF2_zero_point_change_to_the_top_eV": -0.02, "rev-vdW-DF2_prefactor_over_the_top_at_300_°C_per_s": "3.1e+12", "log10_rate_constant_per_s": {"rev-vdW-DF2": [-0.4, 1.9, 3.4], "r²SCAN+rVV10": [-1.5, 0.9, 2.7], "optB88-vdW": [0.3, 2.5, 4.0], "RPBE": [0.5, 2.6, 4.1], "range": [2.0, 1.7, 1.4], "range_without_RPBE": [1.8, 1.6, 1.3]}}, "backward": {"rev-vdW-DF2_zero_point_change_to_the_top_eV": 0.0, "rev-vdW-DF2_prefactor_over_the_top_at_300_°C_per_s": "6.1e+12", "log10_rate_constant_per_s": {"rev-vdW-DF2": [6.9, 7.9, 8.7], "r²SCAN+rVV10": [7.3, 8.3, 8.9], "optB88-vdW": [7.0, 8.0, 8.7], "RPBE": [8.5, 9.3, 9.8], "range": [1.6, 1.4, 1.1], "range_without_RPBE": [0.4, 0.4, 0.2]}}}, "in_rev-vdW-DF2": {"apart": {"MoO(OH)Cl*": "Mo to 4 Mo; Cl to 1 Mo; O to 1 Mo (×2)", "Mo(OH)Cl*": "Mo to 4 Mo; Cl to 1 Mo; O to 1 Mo", "O*": "O to 3 Mo"}, "along_the_path": {"before": {"eV_against_the_top_on_the_structures_mesh": -0.82, "parting_Mo1–O5_Å": 1.8, "bonded": "Mo to 4 Mo; Cl to 1 Mo; O to 1 Mo (×2)"}, "top": {"eV_against_the_top_on_the_structures_mesh": 0.0, "parting_Mo1–O5_Å": 3.5, "bonded": "Mo to 4 Mo; Cl to 1 Mo; O to 1 Mo (×2)"}, "after": {"eV_against_the_top_on_the_structures_mesh": -0.66, "parting_Mo1–O5_Å": 3.65, "bonded": "Mo to 4 Mo; Cl to 1 Mo; O to 1 Mo; O to 3 Mo"}}, "at_the_top": {"bonds_to_the_slab_Å": {"Mo1–Mo(s)": [2.31, 2.79, 2.79, 2.99], "Cl2–Mo(s)": [2.51], "O3–Mo(s)": [2.14], "O5–Mo(s)": [1.77]}, "own_bonds_Å": {"Mo1–Cl2": 2.39, "Mo1–O3": 2.04, "O3–H4": 0.98}, "bader_charge_e": -1.39, "bader_charges_e": {"Mo1": 0.67, "Cl2": -0.59, "O3": -1.14, "H4": 0.56, "O5": -0.9}, "work_function_eV": {"clean": 4.15, "with_it": 4.2}, "d_band_centre_of_the_bonded_atoms_when_clean_eV": -0.3, "largest_move_of_a_slab_atom_Å": 0.31, "wavenumbers_cm-1": "103i 91 106 129 169 188 197 210 305 353 508 627 706 728 3591", "structure_Å": "Mo1 0.00 0.00 1.58; Cl2 -1.72 1.52 2.25; O3 1.21 -1.61 1.90; H4 0.77 -2.37 2.31; O5 -2.33 -2.61 1.43; Mo(s) -1.75 -1.80 -0.04; Mo(s) 1.13 1.12 -0.09; Mo(s) -1.81 1.11 -0.23; Mo(s) 1.18 -1.77 -0.24"}}, "run_times": ["a search for a fragment's poses with the learned potential PET-MAD (113 atoms): 840 s on 16 vCPUs (AMD EPYC).", "a search for a step's saddles with the learned potential PET-MAD (113 atoms): 922 s on 16 vCPUs (Intel Xeon).", "rev-vdW-DF2 search for a saddle and its ends in our DFT code, with the learned potential PET-MAD choosing the steps (113 atoms): 1,290 s on 16 vCPUs (AMD EPYC).", "rev-vdW-DF2 relaxation of a slab in our DFT code (108 atoms): 56 s on 16 vCPUs (AMD EPYC).", "rev-vdW-DF2 single point on a slab in our DFT code, with a search for lower electronic states, 3 runs (108 to 113 atoms): 35 to 473 s each on 16 vCPUs (AMD EPYC, Intel Xeon).", "r²SCAN+rVV10 single point on a slab in our DFT code, with a search for lower electronic states, 2 runs (108 to 113 atoms): 297 to 332 s each on 16 vCPUs (Intel Xeon).", "optB88-vdW single point on a slab in our DFT code, with a search for lower electronic states, 2 runs (108 to 113 atoms): 81 to 247 s each on 16 vCPUs (AMD EPYC, Intel Xeon).", "RPBE single point on a slab in our DFT code, with a search for lower electronic states, 2 runs (108 to 113 atoms): 79 to 180 s each on 16 vCPUs (AMD EPYC, Intel Xeon).", "searches for saddles and their ends with a learned potential, and not DFT (113 atoms): 32 s on one shared H100.", "rev-vdW-DF2 force constants of an adsorbate by finite differences in our DFT code (113 atoms): 2,160 s on 16 vCPUs (Intel Xeon)."]}